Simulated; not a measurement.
{"formula": "BiIrSe", "space_group": "P2_13", "property": "spin–orbit splittings at the band edges", "method": {"name": "r²SCAN with spin–orbit coupling", "program": "dft", "known_error": "In our tests on 11 semiconductors with no atom heavier than tellurium, r²SCAN's split-off energies were typically 5% under the measured ones (in Carrier and Wei, arXiv:cond-mat/0403409), while its gaps are usually too narrow, and its spin splittings have had only one test against measurement (Sakano et al., arXiv:1205.3005)."}, "notes": ["The bands, and so the gap, were made self-consistent with spin–orbit coupling, with no atom moved.", "Coordinates of k are in the reciprocal axes of the conventional cell.", "The remaining notes are on the crystal's structure and ground state.", "Without spin–orbit coupling, the gap in r²SCAN of a compound of Pb, Bi or Po can be far wider than the real one, as it is in PbTe and Bi₂Te₃.", "With spin–orbit coupling a gap in r²SCAN is usually too narrow, so it needn't be nearer the real one than the gap without."], "caution": "Some of these results are doubtful; see the notes after them.", "values": {"r²SCAN_gap_without_the_coupling_eV": 0.8, "r²SCAN_gap_with_the_coupling_eV": 0.64, "valence_top_at": "near k = (0.38, 0, 0.33)", "conduction_bottom_at": "near k = (0.47, 0.47, 0.47)", "valence_spin_splitting_meV": 350, "conduction_spin_splitting_meV": 34}, "structure": {"cell": {"a": 6.345}, "sites": [["Bi", "4a", 0.3703, 0.3703, 0.3703], ["Ir", "4a", 0.0132, 0.0132, 0.0132], ["Se", "4a", 0.6208, 0.6208, 0.6208]], "relaxed_in": "r²SCAN", "starting_structure": "a calculated one from the Materials Project"}, "ground_state": {"method": "r²SCAN", "program": "dft", "energy_above_hull_meV_per_atom": 0, "magnetic_order": "none"}, "notes_on_the_results": {"notes": ["In so narrow a gap the coupling may have inverted the bands, which this calculation doesn't check.", "Without the coupling, neither edge is a threefold level that lies clear of the other bands, so no split-off energy is given.", "Spins at the valence edge: the band's two branches lie 349 meV apart. The edge is a valley away from the k-points at which time reversal makes them meet, so it has no linear coefficient.", "Spins at the conduction edge: the next level's spin isn't opposed to the edge's. The edge and the nearest level with an opposed spin lie 34 meV apart. The edge lies 0.048 Å⁻¹ from R, where time reversal makes them meet, and 26 meV lower than the band there. At R the level is fourfold, or nearly, so no one linear coefficient describes it."]}, "run_times": {"this_property": ["r²SCAN+SOC single point with band energies (12 atoms, 54 k-points, with a search for the band edges over many further k-points): 47 s on 16 vCPUs (AMD EPYC)."]}}